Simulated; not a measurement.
{"formula": "Sc2Ru5B4", "space_group": "Pbam", "property": "orbital make-up of the electronic states", "method": {"name": "r²SCAN, with Löwdin's projections of the states", "program": "our DFT code", "known_error": "In our tests on 61 crystals, our DFT code and VASP agreed within 0.05 eV on a centre and 1 point on a share nine times in ten, but another choice of orbitals often changes a share by 10 to 60% of itself, and typically moves a centre by 0.1 eV, or by 0.3 for an early metal's d and 0.7 for a metal's p."}, "notes": ["Our DFT code projects the states on free atoms' orbitals, made orthogonal by Löwdin's method, and our own script averages over energy, so counts and shares are approximate.", "A shell's centre is the mean energy of the middle 80% of its filled states, over all its element's atoms, and its marks are the means around their 10% and 90% points. Its count includes its share of the bonds, so a formally empty shell has one too.", "Energies are from the Fermi level, and states are counted down to −12 eV, or −17 for Sc 3d and B 2p. A shell may have gaps between its marks, so its centre is a mean and needn't be a level. Weight in a distant band can pull a mark far out, and the centre too.", "Densities of states are of both spins, and are converged to about 5%, except beside narrow peaks and in dips. Those at the Fermi level are averaged over about 0.1 eV, so beside a steep edge they take in its tail.", "The rest of the states lies in shells that aren't named, such as most elements' outer s, or in no orbital, as between the atoms. Most metals' empty p shells aren't projected on, so their neighbours' counts and shares take in part of that weight.", "The d shell of Sc is wide enough to take in part of the neighbours' states, so its weight in the filled states and at the Fermi level can be too high."], "values": {"filled_shells": {"Sc 3d": {"electrons_per_atom": 1.8, "centre_eV": -3.12, "lower_mark_eV": -6.4, "upper_mark_eV": -1.2}, "Ru 4d": {"electrons_per_atom": 7.2, "centre_eV": -3.49, "lower_mark_eV": -6.5, "upper_mark_eV": -1.4}, "B 2p": {"electrons_per_atom": 2.4, "centre_eV": -4.83, "lower_mark_eV": -7.6, "upper_mark_eV": -2.2}}, "states_at_the_fermi_level_per_eV_per_atom": 0.25, "mean_states_per_eV_per_atom_in_ranges_from_the_fermi_level": {"−1.5 to 0 eV": 0.31, "−0.3 to 0 eV": 0.19, "0 to 0.3 eV": 0.22, "0 to 1.5 eV": 0.57}, "shares_at_the_fermi_level_percent": {"Ru 4d": 67, "Sc 3d": 12, "B 2p": 10, "the rest": 11}, "states_at_the_fermi_level_per_eV_per_atom_of_its_element": {"Sc 3d": 0.17, "Ru 4d": 0.36, "B 2p": 0.066}}, "structure": {"cell": {"a": 8.483, "b": 10.012, "c": 2.988}, "sites": [["Sc", "4g", 0.1572, 0.1808, 0], ["Ru", "2b", 0, 0, 0.5], ["Ru", "4h", 0.096, 0.7378, 0.5], ["Ru", "4h", 0.1605, 0.452, 0.5], ["B", "4g", 0.0356, 0.5887, 0], ["B", "4g", 0.1477, 0.8984, 0]], "relaxed_in": "r²SCAN", "starting_structure": "a calculated one from the Materials Project"}, "ground_state": {"method": "r²SCAN", "program": "our DFT code", "energy_above_hull_meV_per_atom": 0, "magnetic_order": "none"}, "notes_on_the_results": {"notes": ["Within 1.5 eV of the Fermi level the density of states, per eV and atom and averaged over about 0.1 eV, is highest (0.75) at +1.10 eV. Within 1.5 eV of the Fermi level it is lowest (0.093) at −0.45 eV."]}, "run_times": {"this_property": ["Our DFT code, r²SCAN single point with density of states (22 atoms, 240 k-points, 1,232-point k-mesh for the density of states): 65 s on 16 vCPUs (AMD EPYC)."]}}